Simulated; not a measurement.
{"formula": "AgMgRuF6", "space_group": "P-31c", "property": "a calculation that gave no result", "of": {"calculation": "magnetocrystalline anisotropy", "settings": {"functional": "r2SCAN", "self-consistent": false}}, "method": {"name": "magnetocrystalline anisotropy, for the crystal as relaxed in r²SCAN", "program": "dft"}, "notes": ["The remaining notes are on the crystal's structure and ground state.", "r²SCAN can choose the wrong magnetic order, or give one to a crystal that really has none."], "caution": "The crystal's structure or ground state is in some doubt; see the notes after the results.", "structure": {"cell": {"a": 5.303, "c": 10.367}, "sites": [["Ag", "2b", 0, 0, 0], ["Mg", "2c", "1/3", "2/3", 0.25], ["Ru", "2d", "2/3", "1/3", 0.25], ["F", "12i", 0.0013, 0.3579, 0.1488]], "relaxed_in": "r²SCAN", "starting_structure": "a calculated one from the Alexandria database"}, "ground_state": {"method": "r²SCAN", "program": "dft", "energy_above_hull_meV_per_atom": 64, "magnetic_order": "ferromagnetic", "kind_of_order_is_decided_in_this_method": false}, "notes_on_the_results": {"notes": ["The anisotropy is not settled, since r²SCAN loses the gap that the crystal has in its ground state; and since the spins' response to spin–orbit coupling could not be solved in second variation. The finest k-mesh has 196 points, with a smearing of 0.1 eV.", "The remaining notes are on the crystal's structure and ground state.", "The magnetic order is undecided, since the lowest states are too close to rank with confidence.", "The gap depends on the order: in r²SCAN and on the same k-points, another state, with opposed spins and no net moment, has a gap that is 0.07 eV wider.", "Without a U, the gap in r²SCAN of a compound with moments on an open d shell can be several times too narrow.", "The ground state leaves out spin–orbit coupling, which is strong on Ru, and can change or remove the moments, and with them the order and any gap."]}, "run_times": {"this_calculation": ["r²SCAN single point with force-theorem magnetic anisotropy, stopped by an error (18 atoms, 75 k-points, spin-polarised): 21 s on 16 vCPUs (AMD EPYC).", "r²SCAN single point (18 atoms, 75 k-points, spin-polarised): 39 s on 4 vCPUs (AMD EPYC).", "r²SCAN single point (18 atoms, 196 k-points, spin-polarised): 12 s on 16 vCPUs (AMD EPYC).", "pymatgen, Ewald sums of magnetic dipoles: 1 s on 4 vCPUs (AMD EPYC).", "Together these used 11 vCPU-minutes."]}}